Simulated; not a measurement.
{"series": "On the fivefold site of the (01-12) face of a trifluoride of corner-sharing octahedra, SiCl₃(CH₃) hands one Cl to a metal atom, and leaves with one of the surface's halogen atoms", "what_changes": "the compound", "about": "These values are gathered from the members' own records, and the series may have further members that aren't given here. A pair of members is compared in the methods that have both. The methods disagree on it if two put it in opposite orders, each by more than any stated margin, and it's otherwise too close to tell if one is within that margin. Signs are counted likewise. A percentage is null where the mean size is within the margin. Agreement between methods doesn't show that they're right.", "quantities": [{"quantity": "the barrier from the lowest earlier minimum on the surface to the saddle, in eV", "methods_and_checks": ["A model of a step in thermal atomic layer etching. Materials and reagents are varied systematically, so this pair needn't be a known or workable etch. A star marks what is bound to the surface. Each gas is the one written molecule, though some would condense or form dimers, as those of Al and Ga do strongly. Plane-wave PAW DFT on slabs in the DFT code, with no zero-point terms. A learned potential proposed the structures, r²SCAN+rVV10 converged them, and any other method is a single point on those. This sort missed our check against the temperatures at which chlorosilanes begin to exchange Cl for F on fluoride powders, which tests only an order. Over 14 cases, the path's highest point over the free reagent in r²SCAN+rVV10 put 16 of 22 like pairs (73%) in the measured order, where the mark was 75% and chance gives 50%. No other reagent or sort of surface was tested. Si(CH₃)₄, which doesn't react, lay above SiCl₄ on 5 of the 5 fluorides that have both values, where the mark was 5 of 6. No single step's measured barrier was found. RPBE has no dispersion term, so can put a state that dispersion binds, as it does a large adsorbed molecule, far too high. The methods' agreement is therefore also counted without it. A search with twice the effort and another seed led DFT to a highest saddle or a product over 0.1 eV lower in 8 of 28 repeated cases (by up to 1.19 eV), and to another sort of outcome in 3. On bare oxides alone, it found a lower one in 4 of 7. "], "members": [{"member": "AlF₃", "note": "F* + SiCl₃(CH₃) → Cl* + SiFCl₂(CH₃). Si goes to a terminal F that isn't bonded to that Al atom. In r²SCAN+rVV10 this path's own products lie 0.4 eV above the saddle. Once the gas had left, the ligand moved to another atom.", "r²SCAN+rVV10": 0.29, "HSE06-D3(BJ)": 0.36, "rev-vdW-DF2": 0.34, "RPBE": 0.81, "ωB97M-V": 0.29}, {"member": "GaF₃", "note": "F* + SiCl₃(CH₃) → Cl* + SiFCl₂(CH₃). Si goes to a terminal F that isn't bonded to that Ga atom. Once the gas had left, the ligand moved to another atom.", "r²SCAN+rVV10": 0.41, "HSE06-D3(BJ)": 0.46, "rev-vdW-DF2": 0.44, "RPBE": 0.59, "ωB97M-V": 0.4}], "agreement": {"margin": 0.03, "all methods but RPBE": {"on_each_member's_sign": {"agree": 2, "disagree": 0}, "on_each_pair's_order": {"agree": 1, "disagree": 0}}, "all methods": {"on_each_member's_sign": {"agree": 2, "disagree": 0}, "on_each_pair's_order": {"agree": 0, "disagree": 1}}, "HSE06-D3(BJ) against r²SCAN+rVV10": {"on_each_member's_sign": {"agree": 2, "disagree": 0}, "on_each_pair's_order": {"agree": 1, "disagree": 0}, "mean_difference": 0.06, "mean_absolute_difference_as_percent_of_the_mean_size": 17.1, "mean_absolute_difference_in_changes_between_members_as_percent_of_their_mean_size": 16.7}, "rev-vdW-DF2 against r²SCAN+rVV10": {"on_each_member's_sign": {"agree": 2, "disagree": 0}, "on_each_pair's_order": {"agree": 1, "disagree": 0}, "mean_difference": 0.04, "mean_absolute_difference_as_percent_of_the_mean_size": 11.4, "mean_absolute_difference_in_changes_between_members_as_percent_of_their_mean_size": 16.7}, "ωB97M-V against r²SCAN+rVV10": {"on_each_member's_sign": {"agree": 2, "disagree": 0}, "on_each_pair's_order": {"agree": 1, "disagree": 0}, "mean_difference": -0.005, "mean_absolute_difference_as_percent_of_the_mean_size": 1.4, "mean_absolute_difference_in_changes_between_members_as_percent_of_their_mean_size": 8.3}, "RPBE against r²SCAN+rVV10": {"on_each_member's_sign": {"agree": 2, "disagree": 0}, "on_each_pair's_order": {"agree": 0, "disagree": 1}, "mean_difference": 0.35, "mean_absolute_difference_as_percent_of_the_mean_size": 100.0, "mean_absolute_difference_in_changes_between_members_as_percent_of_their_mean_size": 283.3}}}, {"quantity": "the largest rise on the whole way from the reactants to the products, any desorption included, in eV", "methods_and_checks": ["A model of a step in thermal atomic layer etching. Materials and reagents are varied systematically, so this pair needn't be a known or workable etch. A star marks what is bound to the surface. Each gas is the one written molecule, though some would condense or form dimers, as those of Al and Ga do strongly. Plane-wave PAW DFT on slabs in the DFT code, with no zero-point terms. A learned potential proposed the structures, r²SCAN+rVV10 converged them, and any other method is a single point on those. This sort missed our check against the temperatures at which chlorosilanes begin to exchange Cl for F on fluoride powders, which tests only an order. Over 14 cases, the path's highest point over the free reagent in r²SCAN+rVV10 put 16 of 22 like pairs (73%) in the measured order, where the mark was 75% and chance gives 50%. No other reagent or sort of surface was tested. Si(CH₃)₄, which doesn't react, lay above SiCl₄ on 5 of the 5 fluorides that have both values, where the mark was 5 of 6. No single step's measured barrier was found. RPBE has no dispersion term, so can put a state that dispersion binds, as it does a large adsorbed molecule, far too high. The methods' agreement is therefore also counted without it. A search with twice the effort and another seed led DFT to a highest saddle or a product over 0.1 eV lower in 8 of 28 repeated cases (by up to 1.19 eV), and to another sort of outcome in 3. On bare oxides alone, it found a lower one in 4 of 7. "], "members": [{"member": "AlF₃", "note": "F* + SiCl₃(CH₃) → Cl* + SiFCl₂(CH₃). Si goes to a terminal F that isn't bonded to that Al atom. In r²SCAN+rVV10 this path's own products lie 0.4 eV above the saddle. Once the gas had left, the ligand moved to another atom. In r²SCAN+rVV10 it is the leaving molecule's desorption (with any later settling of the surface), after the exchange, from the most strongly bound state that a separate search found, into which no path was calculated. Along the path alone it's 0.69 eV.", "r²SCAN+rVV10": 1.39, "HSE06-D3(BJ)": 1.29, "rev-vdW-DF2": 1.16, "RPBE": 1.05, "ωB97M-V": 1.36}, {"member": "GaF₃", "note": "F* + SiCl₃(CH₃) → Cl* + SiFCl₂(CH₃). Si goes to a terminal F that isn't bonded to that Ga atom. Once the gas had left, the ligand moved to another atom. In r²SCAN+rVV10 it is the leaving molecule's desorption (with any later settling of the surface), after the exchange, from the most strongly bound state that a separate search found, into which no path was calculated. Along the path alone it's 0.74 eV.", "r²SCAN+rVV10": 0.89, "HSE06-D3(BJ)": 0.74, "rev-vdW-DF2": 0.66, "RPBE": 0.89, "ωB97M-V": 0.83}], "agreement": {"margin": 0.03, "all methods but RPBE": {"on_each_member's_sign": {"agree": 2, "disagree": 0}, "on_each_pair's_order": {"agree": 1, "disagree": 0}}, "all methods": {"on_each_member's_sign": {"agree": 2, "disagree": 0}, "on_each_pair's_order": {"agree": 1, "disagree": 0}}, "HSE06-D3(BJ) against r²SCAN+rVV10": {"on_each_member's_sign": {"agree": 2, "disagree": 0}, "on_each_pair's_order": {"agree": 1, "disagree": 0}, "mean_difference": -0.125, "mean_absolute_difference_as_percent_of_the_mean_size": 11.0, "mean_absolute_difference_in_changes_between_members_as_percent_of_their_mean_size": 10.0}, "rev-vdW-DF2 against r²SCAN+rVV10": {"on_each_member's_sign": {"agree": 2, "disagree": 0}, "on_each_pair's_order": {"agree": 1, "disagree": 0}, "mean_difference": -0.23, "mean_absolute_difference_as_percent_of_the_mean_size": 20.2, "mean_absolute_difference_in_changes_between_members_as_percent_of_their_mean_size": 0.0}, "ωB97M-V against r²SCAN+rVV10": {"on_each_member's_sign": {"agree": 2, "disagree": 0}, "on_each_pair's_order": {"agree": 1, "disagree": 0}, "mean_difference": -0.045, "mean_absolute_difference_as_percent_of_the_mean_size": 3.9, "mean_absolute_difference_in_changes_between_members_as_percent_of_their_mean_size": 6.0}, "RPBE against r²SCAN+rVV10": {"on_each_member's_sign": {"agree": 2, "disagree": 0}, "on_each_pair's_order": {"agree": 1, "disagree": 0}, "mean_difference": -0.17, "mean_absolute_difference_as_percent_of_the_mean_size": 14.9, "mean_absolute_difference_in_changes_between_members_as_percent_of_their_mean_size": 68.0}}}, {"quantity": "the saddle's energy from the gas, in eV", "methods_and_checks": ["A model of a step in thermal atomic layer etching. Materials and reagents are varied systematically, so this pair needn't be a known or workable etch. A star marks what is bound to the surface. Each gas is the one written molecule, though some would condense or form dimers, as those of Al and Ga do strongly. Plane-wave PAW DFT on slabs in the DFT code, with no zero-point terms. A learned potential proposed the structures, r²SCAN+rVV10 converged them, and any other method is a single point on those. This sort missed our check against the temperatures at which chlorosilanes begin to exchange Cl for F on fluoride powders, which tests only an order. Over 14 cases, the path's highest point over the free reagent in r²SCAN+rVV10 put 16 of 22 like pairs (73%) in the measured order, where the mark was 75% and chance gives 50%. No other reagent or sort of surface was tested. Si(CH₃)₄, which doesn't react, lay above SiCl₄ on 5 of the 5 fluorides that have both values, where the mark was 5 of 6. No single step's measured barrier was found. RPBE has no dispersion term, so can put a state that dispersion binds, as it does a large adsorbed molecule, far too high. The methods' agreement is therefore also counted without it. A search with twice the effort and another seed led DFT to a highest saddle or a product over 0.1 eV lower in 8 of 28 repeated cases (by up to 1.19 eV), and to another sort of outcome in 3. On bare oxides alone, it found a lower one in 4 of 7. "], "members": [{"member": "AlF₃", "note": "F* + SiCl₃(CH₃) → Cl* + SiFCl₂(CH₃). Si goes to a terminal F that isn't bonded to that Al atom. In r²SCAN+rVV10 this path's own products lie 0.4 eV above the saddle. Once the gas had left, the ligand moved to another atom.", "r²SCAN+rVV10": -0.57, "HSE06-D3(BJ)": -0.45, "rev-vdW-DF2": -0.35, "RPBE": 1.05, "ωB97M-V": -0.55}, {"member": "GaF₃", "note": "F* + SiCl₃(CH₃) → Cl* + SiFCl₂(CH₃). Si goes to a terminal F that isn't bonded to that Ga atom. Once the gas had left, the ligand moved to another atom.", "r²SCAN+rVV10": -0.5, "HSE06-D3(BJ)": -0.34, "rev-vdW-DF2": -0.26, "RPBE": 0.89, "ωB97M-V": -0.45}], "agreement": {"margin": 0.03, "all methods but RPBE": {"on_each_member's_sign": {"agree": 2, "disagree": 0}, "on_each_pair's_order": {"agree": 1, "disagree": 0}}, "all methods": {"on_each_member's_sign": {"agree": 0, "disagree": 2}, "on_each_pair's_order": {"agree": 0, "disagree": 1}}, "HSE06-D3(BJ) against r²SCAN+rVV10": {"on_each_member's_sign": {"agree": 2, "disagree": 0}, "on_each_pair's_order": {"agree": 1, "disagree": 0}, "mean_difference": 0.14, "mean_absolute_difference_as_percent_of_the_mean_size": 26.2, "mean_absolute_difference_in_changes_between_members_as_percent_of_their_mean_size": 57.1}, "rev-vdW-DF2 against r²SCAN+rVV10": {"on_each_member's_sign": {"agree": 2, "disagree": 0}, "on_each_pair's_order": {"agree": 1, "disagree": 0}, "mean_difference": 0.23, "mean_absolute_difference_as_percent_of_the_mean_size": 43.0, "mean_absolute_difference_in_changes_between_members_as_percent_of_their_mean_size": 28.6}, "ωB97M-V against r²SCAN+rVV10": {"on_each_member's_sign": {"agree": 2, "disagree": 0}, "on_each_pair's_order": {"agree": 1, "disagree": 0}, "mean_difference": 0.035, "mean_absolute_difference_as_percent_of_the_mean_size": 6.5, "mean_absolute_difference_in_changes_between_members_as_percent_of_their_mean_size": 42.9}, "RPBE against r²SCAN+rVV10": {"on_each_member's_sign": {"agree": 0, "disagree": 2}, "on_each_pair's_order": {"agree": 0, "disagree": 1}, "mean_difference": 1.51, "mean_absolute_difference_as_percent_of_the_mean_size": 281.3, "mean_absolute_difference_in_changes_between_members_as_percent_of_their_mean_size": 328.6}}}, {"quantity": "the adsorption energy, in eV", "methods_and_checks": ["A model of a step in thermal atomic layer etching. Materials and reagents are varied systematically, so this pair needn't be a known or workable etch. A star marks what is bound to the surface. Each gas is the one written molecule, though some would condense or form dimers, as those of Al and Ga do strongly. Plane-wave PAW DFT on slabs in the DFT code, with no zero-point terms. A learned potential proposed the structures, r²SCAN+rVV10 converged them, and any other method is a single point on those. This sort missed our check against the temperatures at which chlorosilanes begin to exchange Cl for F on fluoride powders, which tests only an order. Over 14 cases, the path's highest point over the free reagent in r²SCAN+rVV10 put 16 of 22 like pairs (73%) in the measured order, where the mark was 75% and chance gives 50%. No other reagent or sort of surface was tested. Si(CH₃)₄, which doesn't react, lay above SiCl₄ on 5 of the 5 fluorides that have both values, where the mark was 5 of 6. No single step's measured barrier was found. RPBE has no dispersion term, so can put a state that dispersion binds, as it does a large adsorbed molecule, far too high. The methods' agreement is therefore also counted without it. A search with twice the effort and another seed led DFT to a highest saddle or a product over 0.1 eV lower in 8 of 28 repeated cases (by up to 1.19 eV), and to another sort of outcome in 3. On bare oxides alone, it found a lower one in 4 of 7. "], "members": [{"member": "AlF₃", "note": "F* + SiCl₃(CH₃) → Cl* + SiFCl₂(CH₃). Once the gas had left, the ligand moved to another atom.", "r²SCAN+rVV10": -0.86, "HSE06-D3(BJ)": -0.8, "rev-vdW-DF2": -0.68, "RPBE": 0.24, "ωB97M-V": -0.84}, {"member": "GaF₃", "note": "F* + SiCl₃(CH₃) → Cl* + SiFCl₂(CH₃). Once the gas had left, the ligand moved to another atom.", "r²SCAN+rVV10": -0.91, "HSE06-D3(BJ)": -0.8, "rev-vdW-DF2": -0.7, "RPBE": 0.3, "ωB97M-V": -0.85}], "agreement": {"margin": 0.03, "all methods but RPBE": {"on_each_member's_sign": {"agree": 2, "disagree": 0}, "on_each_pair's_order": {"agree": 0, "disagree": 0, "too_close_to_tell": 1}}, "all methods": {"on_each_member's_sign": {"agree": 0, "disagree": 2}, "on_each_pair's_order": {"agree": 0, "disagree": 1}}, "HSE06-D3(BJ) against r²SCAN+rVV10": {"on_each_member's_sign": {"agree": 2, "disagree": 0}, "on_each_pair's_order": {"agree": 0, "disagree": 0, "too_close_to_tell": 1}, "mean_difference": 0.085, "mean_absolute_difference_as_percent_of_the_mean_size": 9.6, "mean_absolute_difference_in_changes_between_members_as_percent_of_their_mean_size": 100.0}, "rev-vdW-DF2 against r²SCAN+rVV10": {"on_each_member's_sign": {"agree": 2, "disagree": 0}, "on_each_pair's_order": {"agree": 0, "disagree": 0, "too_close_to_tell": 1}, "mean_difference": 0.195, "mean_absolute_difference_as_percent_of_the_mean_size": 22.0, "mean_absolute_difference_in_changes_between_members_as_percent_of_their_mean_size": 60.0}, "ωB97M-V against r²SCAN+rVV10": {"on_each_member's_sign": {"agree": 2, "disagree": 0}, "on_each_pair's_order": {"agree": 0, "disagree": 0, "too_close_to_tell": 1}, "mean_difference": 0.04, "mean_absolute_difference_as_percent_of_the_mean_size": 4.5, "mean_absolute_difference_in_changes_between_members_as_percent_of_their_mean_size": 80.0}, "RPBE against r²SCAN+rVV10": {"on_each_member's_sign": {"agree": 0, "disagree": 2}, "on_each_pair's_order": {"agree": 0, "disagree": 1}, "mean_difference": 1.16, "mean_absolute_difference_as_percent_of_the_mean_size": 130.5, "mean_absolute_difference_in_changes_between_members_as_percent_of_their_mean_size": 220.0}}}, {"quantity": "the reaction energy, in eV", "methods_and_checks": ["A model of a step in thermal atomic layer etching. Materials and reagents are varied systematically, so this pair needn't be a known or workable etch. A star marks what is bound to the surface. Each gas is the one written molecule, though some would condense or form dimers, as those of Al and Ga do strongly. Plane-wave PAW DFT on slabs in the DFT code, with no zero-point terms. A learned potential proposed the structures, r²SCAN+rVV10 converged them, and any other method is a single point on those. This sort missed our check against the temperatures at which chlorosilanes begin to exchange Cl for F on fluoride powders, which tests only an order. Over 14 cases, the path's highest point over the free reagent in r²SCAN+rVV10 put 16 of 22 like pairs (73%) in the measured order, where the mark was 75% and chance gives 50%. No other reagent or sort of surface was tested. Si(CH₃)₄, which doesn't react, lay above SiCl₄ on 5 of the 5 fluorides that have both values, where the mark was 5 of 6. No single step's measured barrier was found. RPBE has no dispersion term, so can put a state that dispersion binds, as it does a large adsorbed molecule, far too high. The methods' agreement is therefore also counted without it. A search with twice the effort and another seed led DFT to a highest saddle or a product over 0.1 eV lower in 8 of 28 repeated cases (by up to 1.19 eV), and to another sort of outcome in 3. On bare oxides alone, it found a lower one in 4 of 7. "], "members": [{"member": "AlF₃", "note": "F* + SiCl₃(CH₃) → Cl* + SiFCl₂(CH₃). Once the gas had left, the ligand moved to another atom. A first search with the ligand held on the reacting atom put it 0.7 eV higher in r²SCAN+rVV10.", "r²SCAN+rVV10": -0.17, "HSE06-D3(BJ)": -0.17, "rev-vdW-DF2": -0.12, "RPBE": -0.03, "ωB97M-V": -0.19}, {"member": "GaF₃", "note": "F* + SiCl₃(CH₃) → Cl* + SiFCl₂(CH₃). Once the gas had left, the ligand moved to another atom. A first search with the ligand held on the reacting atom put it 0.2 eV higher in r²SCAN+rVV10.", "r²SCAN+rVV10": -0.73, "HSE06-D3(BJ)": -0.73, "rev-vdW-DF2": -0.7, "RPBE": -0.57, "ωB97M-V": -0.76}], "agreement": {"margin": 0.03, "all methods but RPBE": {"on_each_member's_sign": {"agree": 2, "disagree": 0}, "on_each_pair's_order": {"agree": 1, "disagree": 0}}, "all methods": {"on_each_member's_sign": {"agree": 1, "disagree": 0, "too_close_to_tell": 1}, "on_each_pair's_order": {"agree": 1, "disagree": 0}}, "HSE06-D3(BJ) against r²SCAN+rVV10": {"on_each_member's_sign": {"agree": 2, "disagree": 0}, "on_each_pair's_order": {"agree": 1, "disagree": 0}, "mean_difference": 0.0, "mean_absolute_difference_as_percent_of_the_mean_size": 0.0, "mean_absolute_difference_in_changes_between_members_as_percent_of_their_mean_size": 0.0}, "rev-vdW-DF2 against r²SCAN+rVV10": {"on_each_member's_sign": {"agree": 2, "disagree": 0}, "on_each_pair's_order": {"agree": 1, "disagree": 0}, "mean_difference": 0.04, "mean_absolute_difference_as_percent_of_the_mean_size": 8.9, "mean_absolute_difference_in_changes_between_members_as_percent_of_their_mean_size": 3.6}, "ωB97M-V against r²SCAN+rVV10": {"on_each_member's_sign": {"agree": 2, "disagree": 0}, "on_each_pair's_order": {"agree": 1, "disagree": 0}, "mean_difference": -0.025, "mean_absolute_difference_as_percent_of_the_mean_size": 5.6, "mean_absolute_difference_in_changes_between_members_as_percent_of_their_mean_size": 1.8}, "RPBE against r²SCAN+rVV10": {"on_each_member's_sign": {"agree": 1, "disagree": 0, "too_close_to_tell": 1}, "on_each_pair's_order": {"agree": 1, "disagree": 0}, "mean_difference": 0.15, "mean_absolute_difference_as_percent_of_the_mean_size": 33.3, "mean_absolute_difference_in_changes_between_members_as_percent_of_their_mean_size": 3.6}}}]}